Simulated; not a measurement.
{"formula": "LiCa3OsO6", "space_group": "R-3c", "property": "relaxed structure and ground state", "method": {"name": "BLYP", "program": "dft", "in_general": "The crystal is relaxed with density functional theory in a plane-wave PAW code, using BLYP, a GGA functional, with spin. DFT starts from a learned potential's guess (PET-MAD or PET-OMat) where that lies near the starting structure, and from the starting structure too where the guess goes far. A few collinear magnetic orders are tried wherever a moment survives, and the relaxation keeps the starting symmetry unless such an order lowers it. All this is at 0 K, for perfectly ordered crystals, without zero-point energy, spin–orbit coupling, a Hubbard U or long-range dispersion forces."}, "values": {"volume_Å3_per_atom": 12.82, "density_g_per_cm3": 4.87, "formation_energy_eV_per_atom": -2.428, "band_gap_eV": 0.83, "least_direct_gap_eV": 0.83, "magnetic_order": "antiferromagnetic", "net_spin_moment_μB_per_formula_unit": 0.0, "largest_atomic_spin_moment_μB": 1.27}, "structure": {"cell": {"a": 9.46, "c": 10.913}, "sites": [["Li", "6a", 0, 0, 0.25], ["Ca", "18e", 0.3474, 0, 0.25], ["Os", "6b", 0, 0, 0], ["O", "36f", 0.0323, 0.1856, 0.3941]], "relaxed_in": "BLYP", "starting_structure": "a measured one from the Crystallography Open Database", "before_relaxation": {"space_group": "R-3c", "cell": {"a": 9.274, "c": 10.78}, "sites": [["Li", "6a", 0, 0, 0.25], ["Ca", "18e", 0.3543, 0, 0.25], ["Os", "6b", 0, 0, 0], ["O", "36f", 0.0277, 0.1835, 0.3943]]}}, "measured": ["Measured at 290 K: a = 9.274 Å and c = 10.780 Å (Shi et al., Journal of the American Chemical Society, 2010; COD 4102563). The relaxed volume is 5.3% larger. In the measured cell, the relaxed fractional coordinates put every atom within 0.07 Å of its measured place."], "notes_on_the_results": {"notes": ["Relaxed LiCa₃OsO₆: space group R-3c, 22 atoms in the primitive cell, 12.82 Å³ per atom, 4.87 g/cm³", "Neighbours: Li has 6 O at 2.26 Å [distorted LiO₆ trigonal prism]. Ca has 8 O (6 at 2.32 to 2.55 and 2 at 2.89 Å). Os has 6 O at 1.99 Å [OsO₆ octahedron]. O has 1 Os at 1.99 Å, 1 Li at 2.26 Å and 4 Ca (3 at 2.32 to 2.55 and 1 at 2.89 Å). The shortest Li–Os distance is 2.73 Å, Ca–Os 3.22 Å, Li–Ca 3.29 Å and Ca–Ca 3.58 Å.", "Formation energy: −2.428 eV per atom, from bcc Li (space group Im-3m), fcc Ca (space group Fm-3m), hcp Os (space group P6_3/mmc) and O₂ molecules.", "Magnetism: antiferromagnetic, with no net moment. Spins are opposed in all of the Os–Os pairs at 5.46 Å and in all at 5.76 Å. The spins form alternating (101) layers, 3.3 Å apart. The moments within atomic spheres, whose radii are about 0.4 of each atom's shortest bond and so grow with it, are Os ±1.27, O ±0.11 μB.", "This is the lowest state found from seven collinear starts. On the structure relaxed from parallel spins, rougher runs with fewer k-points give the states these energies in meV per Os, by the share of Os–Os pairs that are opposed: this order (all at 5.46 Å, all at 5.76 Å and none at 6.57 Å), −65; all at 5.46 Å, 1/3 at 5.76 Å and 2/3 at 6.57 Å, −46; half at 5.46 Å, half at 5.76 Å and all at 6.57 Å, −40; half at 5.46 Å, half at 5.76 Å and 1/3 at 6.57 Å, −37; parallel, 0. With each relaxed and with the full k-points, this state lies 66 meV per Os below parallel spins. The list leaves out further states, from −29 up.", "Band gap (BLYP): 0.83 eV, direct, at the zone-boundary point k = (0.5, 0, 0.5). Here k is in the reciprocal axes of the conventional cell."]}, "run_times": {"this_calculation": ["The learned potential PET-MAD, first guess at the structure, which DFT may not use (22 atoms): 15 s on 4 vCPUs (Intel Xeon).", "BLYP single point, 7 runs: from 11 s (22 atoms, 54 k-points, light settings) to 40 s (22 atoms, 128 k-points, spin-polarised) on 4 vCPUs (Intel Xeon), summing to 2.6 min.", "BLYP single point, 4 runs (spin-polarised): from 17 s to 30 s (both of those: 44 atoms, 32 k-points, light settings) on 16 vCPUs (Intel Xeon), summing to 93 s.", "BLYP relaxation, 2 runs (22 atoms, spin-polarised): 15 s (80 k-points, 5 steps) and 30 s (175 k-points, 7 steps) on 16 vCPUs (Intel Xeon).", "BLYP single point with band energies, 3 runs (22 atoms, 128 k-points, spin-polarised): from 15 s (bands at 100 k-points) to 33 s (bands at 71 k-points) on 16 vCPUs, summing to 64 s.", "Together these used 65 vCPU-minutes."]}}